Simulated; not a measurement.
{"formula": "SrY2Si3O10", "space_group": "P-1", "property": "point defect", "of": {"defect": "Sr on Y's site", "site": ["Y", "2i", 0.3609, 0.7458, 0.9927]}, "method": {"name": "r²SCAN supercell at one k-point, searched from several starting structures in PBEsol, corrected for its size, and set against HSE06's band edges", "program": "VASP 6.6.1, with our DFT code for the band edges and the permittivity, and pydefect 0.10.1 for the correction", "known_error": "This sort of defect wasn't checked systematically, but donors' levels deeper than 0.1 eV were 0.4 eV from measured ones on average, and anion vacancies' 0.6 eV, and localised holes were up to 0.8 eV too deep; formation energies were 0.5 eV off for Schottky and Frenkel pairs, nearly all in halides, and a like calculation of neutral oxygen vacancies was 0.8 eV off."}, "notes": ["Charges from +1 to −1 were calculated, in a supercell of 64 atoms whose images lie 9.5 Å apart. There, at one mean-value k-point, away from Γ, VASP relaxed eleven defect structures with PBEsol, and then, with r²SCAN, the best at each charge that the defect held. A relaxation stops, often at its first step in the second functional, once it is predicted to gain under 4 meV more in the first or 8 meV in the second, and that gain is counted. One that runs out of steps may have up to 50 meV left. The size correction (after Kumagai and Oba) uses a static permittivity of 8.7 to 11.2 by axis. Of two sites it is on the one that is lowest at a charge of −1, by 0.36 eV in PBEsol. Its other charges were started only there, and on another site its levels may differ.", "The remaining notes are on the crystal's structure and ground state.", "The gap in r²SCAN is typically 20 to 30% too narrow, by our tests."], "caution": "Some of these results are doubtful; see the notes after them.", "values": {"host_band_gap_eV": 6.82, "stable_charges": [0, -1], "further_charges_may_be_stable": true, "transition_levels": [{"charges": "0/-1", "above_valence_band_eV": 1.55, "below_conduction_band_eV": 5.27, "kind": "hole localised at the defect"}], "formation_energy_with_fermi_level_at_valence_band_top_eV": {"+1": 1.87, "0": 1.68, "-1": 3.22}, "formation_energy_with_fermi_level_in_mid_gap_eV": -0.19, "growth_for_these_energies": {"favours_the_defect": "most", "chemical_potentials_from_elements_at_0_K_eV": {"Sr": -5.93, "Y": -8.34}, "in_equilibrium_with": ["O₂ gas at 1000 K and 1 bar", "solid SrSiO₃ from the Materials Project"]}, "opposite_growth": {"chemical_potentials_from_elements_at_0_K_eV": {"Sr": -2.51, "Y": -3.03}, "in_equilibrium_with": ["elemental Si", "solid Y₂Si₂O₇ from the Materials Project", "solid SrY₄Si₃O₁₃ (structure by analogy)"], "adds_to_formation_energy_eV": 1.89}, "unpaired_electrons": {"0": 1, "-1": 0}, "capture_of_a_carrier": {"charge_before": 0, "captures": "electron", "zero_phonon_line_eV": 5.27, "relaxation_energy_eV": 1.43, "mean_phonon_energy_meV": 70, "huang_rhys_factor": 20.3, "classical_barrier_to_nonradiative_capture_eV": 2.57, "emission_peak_if_radiative_eV": 3.84, "emission_width_at_300_K_eV": 0.8}}, "structure": {"cell": {"a": 6.763, "b": 6.901, "c": 9.281, "alpha": 72.31, "beta": 86.39, "gamma": 88.05}, "sites": [["Sr", "2i", 0.0977, 0.4057, 0.3179], ["Y", "2i", 0.3406, 0.237, 0.6903], ["Y", "2i", 0.3609, 0.7458, 0.9927], ["Si", "2i", 0.1651, 0.8583, 0.3319], ["Si", "2i", 0.1726, 0.2272, 0.0412], ["Si", "2i", 0.3791, 0.755, 0.6273], ["O", "2i", 0.0303, 0.2781, 0.618], ["O", "2i", 0.0329, 0.7088, 0.0371], ["O", "2i", 0.1153, 0.0855, 0.2195], ["O", "2i", 0.2397, 0.8859, 0.4883], ["O", "2i", 0.2698, 0.5445, 0.7169], ["O", "2i", 0.3184, 0.3994, 0.0656], ["O", "2i", 0.3226, 0.1029, 0.9546], ["O", "2i", 0.3308, 0.7427, 0.2506], ["O", "2i", 0.3862, 0.8945, 0.7404], ["O", "2i", 0.4116, 0.2929, 0.4482]], "relaxed_in": "r²SCAN", "starting_structure": "a measured one from the Crystallography Open Database"}, "ground_state": {"method": "r²SCAN", "program": "our DFT code", "energy_above_hull_meV_per_atom": 0, "magnetic_order": "none"}, "notes_on_the_results": {"notes": ["Aligned by the mean electrostatic potential, HSE06's valence-band top lies 0.81 eV below r²SCAN's, and its conduction-band bottom 0.26 eV above r²SCAN's, whose gap is 5.74 eV with the supercell's settings. Unless it is said below, a deep level stays put while those edges move, so its depth changes by that edge's shift.", "At the level (0/−1) the hole is localised on a single O (one with 1 Si, 1 Sr and 1 Y neighbours). Its energy is taken from the orbital that it empties, in the distorted cell with that orbital filled, since r²SCAN would spread it out, and moves with the valence-band top from r²SCAN to HSE06. It isn't known whether the defect can turn positive, since no starting structure put a second hole into the first one's distortion.", "At a charge of −1, it has 7 O at 2.41 to 2.72 Å, where Y had 7 O at 2.24 to 2.55 Å. At a charge of 0 the defect has the localised hole. 71% of its orbital is on one O, with 20% in all on two more O nearby. The first O's bond to Si, of 1.60 Å, lengthens by 0.07 Å, its bond to Y, of 2.20 Å, lengthens by 0.18 Å, and its bond to Sr, of 2.87 Å, lengthens by 0.10 Å. Farther out, one O at 2.75 Å moves most, by 0.28 Å inwards.", "At a charge of +1 it or the atoms near it can rearrange, but the best such structure that was found misses being stable by 0.20 eV where it comes nearest: it has 7 O at 2.38 to 2.60 Å, where Y had 7 O at 2.24 to 2.55 Å, and one O atom has moved 1.1 Å off its site, and two O have formed a bond of 1.54 Å.", "At a charge of 0 the defect can capture an electron from the conduction-band bottom, which frees 5.27 eV. The atoms then move, by 2.8 amu^½ Å in mass-weighted distance, and give 1.43 eV to phonons, so the emission peaks at 3.84 eV. Of that relaxation, 0.47 eV is the correction for the cell's size, mostly for the ions' polarisation beyond it. The motion and its forces are only those within the cell. By the forces that set off that motion, the phonons' mean energy is 70 meV, and so the Huang–Rhys factor is 20. That makes the band 0.75 eV wide at half its height in the cold, and 0.80 eV at 300 K. The two states' parabolas cross 2.6 eV up, which is the classical barrier to capture without light. Any error in HSE06's gap passes into these energies. Stiff modes rule the phonons' mean energy, so the Huang–Rhys factor is a lower bound. The electron is taken from its band's edge, though by this method it first traps itself in this crystal, by 0.49 eV, which would lower the zero-phonon line by as much. In our tests in GaN, this method's emission peaks were 0.15 to 0.9 eV too low.", "By this method a hole also traps itself in the perfect crystal, by 1.02 eV, so no more than the rest of its depth binds it to the defect.", "O₂ is taken as no richer than at 1000 K and 1 bar, and all else is at 0 K. With the Fermi level less than 3.59 eV below the conduction-band bottom its energy is below zero, so it would form until it had pushed the Fermi level back.", "Only the nearest neighbours are listed, so longer bonds may be left out. HSE06 often makes so wide a gap too narrow, by a few tenths of an eV or, in the widest, by over 2 eV, so levels may lie further from one edge or both than is given, and one just inside the true gap may be missed. The edges' error also passes into the formation energies of charged states, and of those with a shallow or localised carrier."]}, "run_times": {"this_property": ["Our DFT code, r²SCAN single point (32 atoms, 24 k-points): 6 s on 16 vCPUs (AMD EPYC).", "Our DFT code, HSE06 single point with band energies (32 atoms, 18 k-points, bands at 1 k-point): 2.8 min on 16 vCPUs (AMD EPYC).", "Our DFT code, r²SCAN single point with band energies (32 atoms, 54 k-points, bands at 4 k-points): 13 s on 16 vCPUs (Intel Xeon).", "Our DFT code, r²SCAN DFPT Γ-point phonons, permittivity and Born charges with their ground state (32 atoms, 24 k-points, further k-points of its own for the field's response): 86 s on 16 vCPUs (AMD EPYC).", "pydefect, finite-size charge corrections, 19 runs: 2 to 3 s each on 4 vCPUs (AMD EPYC), summing to 45 s.", "Its runs, timed or not, include those on the perfect crystal, and any on an element, but not those behind its hull of competing phases."]}}